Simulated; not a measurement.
{"formula": "Cs2HgCl4", "space_group": "Pnma", "property": "orbital make-up of the electronic states", "method": {"name": "r²SCAN+rVV10, with Löwdin's projections of the states", "program": "our DFT code", "known_error": "In our tests on 61 crystals, our DFT code and VASP agreed within 0.05 eV on a centre and 1 point on a share nine times in ten, but another choice of orbitals often changes a share by 10 to 60% of itself, and typically moves a centre by 0.1 eV, or by 0.3 for an early metal's d and 0.7 for a metal's p."}, "notes": ["Our DFT code projects the states on free atoms' orbitals, made orthogonal by Löwdin's method, and our own script averages over energy, so counts and shares are approximate.", "A shell's centre is the mean energy of the middle 80% of its filled states, over all its element's atoms, and its marks are the means around their 10% and 90% points. Its count includes its share of the bonds, so a formally empty shell has one too.", "Energies are from the valence-band top, and states are counted down to −17 eV. A shell may have gaps between its marks, so its centre is a mean and needn't be a level. Weight in a distant band can pull a mark far out, and the centre too.", "The shares of the highest filled and the lowest empty state are means over any states that are degenerate with them. Those within 0.3 eV can differ, since a flatter band nearby can outweigh that state.", "The empty d shell of Cs isn't projected on, so the other atoms' shares take in part of that weight.", "These states are calculated without spin–orbit coupling, which would split Cs 5p and Hg 5d.", "The remaining notes are on the crystal's structure and ground state.", "The gap of a halide in r²SCAN+rVV10 is typically 25 to 35% too narrow, by our tests."], "caution": "Some of these results are doubtful; see the notes after them.", "structure": {"cell": {"a": 9.87, "b": 7.431, "c": 13.136}, "sites": [["Cs", "4c", 0.0187, 0.25, 0.1714], ["Cs", "4c", 0.3848, 0.25, 0.9145], ["Hg", "4c", 0.2877, 0.25, 0.577], ["Cl", "4c", 0.0351, 0.25, 0.9024], ["Cl", "4c", 0.1778, 0.25, 0.4036], ["Cl", "8d", 0.1729, 0.517, 0.6545]], "relaxed_in": "r²SCAN+rVV10", "starting_structure": "a calculated one from the Materials Project"}, "values": {"filled_shells": {"Cs 5p": {"electrons_per_atom": 6.0, "centre_eV": -6.27, "lower_mark_eV": -6.5, "upper_mark_eV": -5.8}, "Hg 5d": {"electrons_per_atom": 10.0, "centre_eV": -5.2, "lower_mark_eV": -5.5, "upper_mark_eV": -3.1}, "Cl 3p": {"electrons_per_atom": 5.7, "centre_eV": -1.14, "lower_mark_eV": -3.3, "upper_mark_eV": -0.4}}, "shares_within_0.3_eV_of_the_valence_band_top_percent": {"Cl 3p": 90, "Hg 5d": 8, "the rest": 2}, "shares_within_0.3_eV_of_the_conduction_band_bottom_percent": {"Cl 3p": 29, "the rest": 71}, "shares_of_the_highest_filled_state_percent": {"Cl 3p": 91, "Hg 5d": 8, "the rest": 1}, "shares_of_the_lowest_empty_state_percent": {"Cl 3p": 25, "the rest": 75}}, "ground_state": {"method": "r²SCAN+rVV10", "program": "our DFT code", "energy_above_hull_meV_per_atom": 17, "magnetic_order": "none"}, "notes_on_the_results": {"notes": ["The highest energy at which Cs 5p holds most of the states is −6.05 eV, and the next band begins 0.60 eV above that.", "The rest of the states lies in shells that aren't named, such as most elements' outer s, or in no orbital, as between the atoms. At the conduction-band bottom it is so large that the named shells are a poor description. Most metals' empty p shells aren't projected on, so their neighbours' counts and shares take in part of that weight.", "The remaining notes are on the crystal's structure and ground state.", "The crystal lies 17 meV per atom above another structure of this formula, one built by analogy with a form of Cs₂CdCl₄, in space group I4/mmm."]}, "run_times": {"this_property": ["Our DFT code, r²SCAN+rVV10 single point with density of states (28 atoms, 36 k-points, 240-point k-mesh for the density of states): 2.1 min on 16 vCPUs (AMD EPYC)."]}}